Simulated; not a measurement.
{"formula": "MgV4O8", "space_group": "C2", "property": "electronic permittivity and Born charges", "method": {"name": "HSE06 perturbation theory, with the ions held, on the structure from r²SCAN+U (U = 1 eV on V), in its magnetic order and averaged over that order's domains", "program": "dft", "known_error": "In our tests of HSE06 on 15 magnetic insulators, beside four in which it gave no value or didn't finish, the electronic permittivity was typically 6% from the measured one, and no crystal's mean error was much over 10%, except in two compounds of Eu, whose values were 20 and 51% too high."}, "notes": ["The indices and the reflectance, at normal incidence, hold well below the gap and above the vibrations, and the polarisability is by Clausius and Mossotti's relation. A single permittivity is a mean over directions, and the single index and the reflectance follow from the mean electronic permittivity. The principal indices are listed lowest first, and the birefringence is their spread.", "Tensors have x along a and y in the plane of a and b, and a Born tensor is that of the atom at its site's listed position, with a row for each direction of the field. An element's sites are numbered in the structure's order.", "The structure's stability wasn't tested in HSE06.", "The remaining notes are on the crystal's structure and ground state.", "The crystal's structure is within 0.1 Å of space group Imm2.", "In our tests on oxides, the gap in r²SCAN with a U missed measured ones by 0.5 eV on average, and was about as often too wide as too narrow.", "r²SCAN+U can choose the wrong magnetic order, or give one to a crystal that really has none."], "caution": "Some of these results are doubtful; see the notes after them.", "values": {"electronic_permittivity": 4.7, "refractive_index": 2.17, "principal_refractive_indices": [2.121, 2.163, 2.222], "birefringence": 0.101, "reflectance_below_the_gap": 0.136, "electronic_polarisability_Å3_per_formula_unit": 19.2, "electronic_permittivity_tensor": [[4.59, 0, -0.09], [0, 4.94, 0], [-0.09, 0, 4.59]], "born_charges_e": [{"site": "Mg", "mean": 2.22, "tensor": [[2.21, 0, 0.08], [0, 2.24, 0], [0.07, 0, 2.19]]}, {"site": "V1", "mean": 4.51, "tensor": [[4.22, -1.41, -1.13], [-1.16, 5.0, 1.28], [-1.08, 1.36, 4.31]]}, {"site": "V2", "mean": 2.83, "tensor": [[3.02, -0.93, 0.94], [-1.28, 3.01, -1.01], [1.0, -0.68, 2.46]]}, {"site": "O1", "mean": -2.41, "tensor": [[-2.34, 0.44, -0.16], [0.5, -2.62, -0.44], [-0.18, -0.35, -2.25]]}, {"site": "O2", "mean": -1.77, "tensor": [[-1.67, -0.45, -0.16], [-0.43, -2.15, 0.47], [-0.26, 0.16, -1.5]]}, {"site": "O3", "mean": -1.87, "tensor": [[-1.98, -0.49, 0.28], [-0.34, -1.88, -0.21], [0.25, -0.45, -1.76]]}, {"site": "O4", "mean": -2.4, "tensor": [[-2.35, 0.35, 0.2], [0.4, -2.48, 0.36], [0.24, 0.38, -2.36]]}]}, "structure": {"cell": {"a": 8.502, "b": 7.995, "c": 5.974, "beta": 134.23}, "sites": [["Mg", "2a", 0, 0, 0], ["V", "4c", 0.0001, 0.3904, 0.7513], ["V", "4c", 0.2424, 0.1174, 0.7447], ["O", "4c", 0.0023, 0.1365, 0.7278], ["O", "4c", 0.0034, 0.6107, 0.2258], ["O", "4c", 0.2076, 0.3811, 0.2069], ["O", "4c", 0.222, 0.369, 0.7202]], "relaxed_in": "r²SCAN+U (U = 1 eV on V)", "starting_structure": "a calculated one from the Materials Project"}, "ground_state": {"method": "r²SCAN+U", "program": "dft", "energy_above_hull_meV_per_atom": 83, "magnetic_order": "antiferromagnetic"}, "notes_on_the_results": {"notes": ["Where the gap without exact exchange is narrow or closed, as it is here, HSE06's electronic permittivity can be far off.", "The remaining notes are on the crystal's structure and ground state.", "The crystal's relaxation began in space group P1 with 13 atoms in the primitive cell, and ended within 0.03 Å of the higher symmetry of space group C2.", "Another structure of this formula, one from the Materials Project in space group C2/m, lies 16 meV per atom below the crystal."]}, "run_times": {"this_property": ["HSE06 single point (26 atoms, 36 k-points, spin-polarised): 52 min on 16 vCPUs (Intel Xeon).", "HSE06 DFPT permittivity and Born charges with their ground state (26 atoms, 36 k-points, further k-points of its own for the field's response, spin-polarised): 29 min on 32 vCPUs (Intel Xeon).", "Together these used 29 vCPU-hours."]}}